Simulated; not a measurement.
{"formula": "Ac2MgCrO6", "space_group": "P2_1/c", "property": "orbital make-up of the electronic states", "method": {"name": "r²SCAN+U (U = 1 eV on Cr), with Löwdin's projections of the states", "program": "our DFT code", "known_error": "In our tests on eleven compounds of Cr to Ni, VASP's U, which acts on other orbitals than our DFT code's, gave the d states 1 to 9 points more of the valence edge, in one made the lowest empty state another band's, and moved the d states' centre up by up to 0.4 eV and the anion's p down by up to 0.6 in the five where those were compared, while another choice of orbitals often changes a share by 10 to 60% of itself."}, "notes": ["Our DFT code projects the states on free atoms' orbitals, made orthogonal by Löwdin's method, and our own script averages over energy, so counts and shares are approximate.", "A shell's centre is the mean energy of the middle 80% of its filled states, over all its element's atoms, and its marks are the means around their 10% and 90% points. Its count includes its share of the bonds, so a formally empty shell has one too.", "What a shell has below the lowest energy that is counted, as in the 2s bands of N, O and F, is left out, so its count can be short.", "Energies are from the valence-band top, and states are counted down to −12 eV. A shell may have gaps between its marks, so its centre is a mean and needn't be a level. Weight in a distant band can pull a mark far out, and the centre too.", "The U lowers the filled states of the shell that it acts on and raises the empty ones, so these figures depend on its size.", "The shares of the highest filled and the lowest empty state are means over any states that are degenerate with them. Those within 0.3 eV can differ, since a flatter band nearby can outweigh that state.", "The rest of the states lies in shells that aren't named, such as most elements' outer s, or in no orbital, as between the atoms. Most metals' empty p shells aren't projected on, so their neighbours' counts and shares take in part of that weight.", "The d shell of Ac is wide enough to take in part of the neighbours' states, so its weight in the filled states can be too high.", "The f shell of Ac is empty in the free atom, so its count is mixed in from other states, and its weight in the filled states depends much on the projection.", "The values leave out spin–orbit coupling.", "The remaining notes are on the crystal's structure and ground state.", "The crystal's structure is within 0.1 Å of space group C2/m.", "r²SCAN+U can choose the wrong magnetic order, or give one to a crystal that really has none."], "caution": "The crystal's structure or ground state is in some doubt; see the notes after the results.", "values": {"filled_shells": {"Cr 3d": {"electrons_per_atom": 3.9, "centre_eV": -3.09, "lower_mark_eV": -4.9, "upper_mark_eV": -0.2}, "Ac 6d": {"electrons_per_atom": 1.1, "centre_eV": -3.1, "lower_mark_eV": -4.8, "upper_mark_eV": -1.2}, "Ac 5f": {"electrons_per_atom": 0.4, "centre_eV": -2.68, "lower_mark_eV": -4.9, "upper_mark_eV": -1.1}, "O 2p": {"electrons_per_atom": 4.9, "centre_eV": -2.59, "lower_mark_eV": -4.6, "upper_mark_eV": -1.0}}, "shares_within_0.3_eV_of_the_valence_band_top_percent": {"Cr 3d": 47, "O 2p": 45, "Ac 6d": 4, "Ac 5f": 1, "the rest": 3}, "shares_within_0.3_eV_of_the_conduction_band_bottom_percent": {"Cr 3d": 66, "O 2p": 26, "Ac 6d": 3, "Ac 5f": 1, "the rest": 3}, "shares_of_the_highest_filled_state_percent": {"Cr 3d": 48, "O 2p": 44, "Ac 6d": 3, "Ac 5f": 3, "the rest": 2}, "shares_of_the_lowest_empty_state_percent": {"Cr 3d": 68, "O 2p": 22, "Ac 6d": 5, "Ac 5f": 1, "the rest": 4}, "other_spins_edge_below_the_valence_band_top_eV": 0.66, "other_spins_edge_above_the_conduction_band_bottom_eV": 1.47, "top_and_bottom_have_opposite_spins": false}, "structure": {"cell": {"a": 5.623, "b": 5.596, "c": 9.628, "beta": 125.75}, "sites": [["Mg", "2a", 0, 0, 0], ["Cr", "2d", 0.5, 0, 0.5], ["Ac", "4e", 0.2513, 0.0004, 0.7501], ["O", "4e", 0.222, 0.0012, 0.2598], ["O", "4e", 0.2795, 0.7393, 0.0187], ["O", "4e", 0.2758, 0.2536, 0.021]], "relaxed_in": "r²SCAN+U (U = 1 eV on Cr)", "starting_structure": "a calculated one from the Alexandria database"}, "ground_state": {"method": "r²SCAN+U", "program": "our DFT code", "energy_above_hull_meV_per_atom": 0, "magnetic_order": "ferromagnetic"}, "notes_on_the_results": {"notes": ["The remaining notes are on the crystal's structure and ground state.", "The electrons with a U may settle in several states, and this is the lowest that a search found in this cell.", "In our tests on oxides of tetravalent or pentavalent Cr, so narrow a gap in r²SCAN with a U was typically a quarter of HSE06's. So it may be several times too narrow, though the only one that we could set against measurement was too wide."]}, "run_times": {"this_property": ["Our DFT code, r²SCAN+U single point with density of states (20 atoms, 120 k-points, 700-point k-mesh for the density of states, spin-polarised): 2.0 min on 16 vCPUs (AMD EPYC)."]}}